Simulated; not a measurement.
{"formula": "Ti6MoBi2", "space_group": "P-62m", "property": "magnetic ground state among collinear orders", "method": {"name": "r²SCAN", "program": "dft", "known_error": "On metals with no moment on V to Ni or in an f shell in our tests, it told rightly whether a magnet has a net moment or is an antiferromagnet in 4 of 7, gave moments to 7 of 18 that have no magnetic order, and made weak magnets' moments several times too large. Its competing phases and elements may have used any of our builds. Put on one zero, their energies agreed within 0.13 meV per atom in nine of ten, but about one magnetic run in fifty ended in another state."}, "notes": ["The moments are spins alone, and a site's is that within a sphere whose radius is about 0.4 of its atom's shortest bond.", "A label such as Ti2 counts that element's sites, in the structure's order.", "The values with spin–orbit coupling rest on a further run, with no atom moved and the spins started along c. All the others leave it out."], "caution": "Some of these results are doubtful; see the notes after them.", "values": {"magnetic_order": "antiferromagnetic", "kind_of_order_is_decided_in_this_method": true, "net_moment_μB_per_formula_unit": 0.0, "site_moments_μB": {"Ti2": [0.42, -0.42]}, "with_spin_orbit": {"sizes_of_spin_moments_μB": {"Ti": {"from": 0.0, "to": 0.42}}}, "without_it_on_the_same_k_points": {"sizes_of_spin_moments_μB": {"Ti": {"from": 0.0, "to": 0.41}}}, "list_of_orders": [{"order": "the ground state's order (spins opposed in all of the Ti2–Ti2 pairs at 3.51 Å and all at 4.73 Å)", "energy_meV_per_magnetic_atom": -3.4}, {"order": "spins opposed in all of the Ti2–Ti2 pairs at 3.51 Å (0.3 μB on only 1/3 of the Ti)", "energy_meV_per_magnetic_atom": -0.6}, {"order": "no moments", "energy_meV_per_magnetic_atom": 0}]}, "structure": {"cell": {"a": 7.522, "c": 3.513}, "sites": [["Ti", "3f", 0.3805, 0, 0], ["Ti", "3g", 0.7552, 0, 0.5], ["Mo", "1a", 0, 0, 0], ["Bi", "2d", "1/3", "2/3", 0.5]], "relaxed_in": "r²SCAN", "starting_structure": "a calculated one from the Alexandria database"}, "ground_state": {"method": "r²SCAN", "program": "dft", "energy_above_hull_meV_per_atom": 109}, "notes_on_the_results": {"notes": ["By their coarse meshes of k-points, the list's energies can be several meV off.", "Spins are parallel out to 3.19 Å, and opposed in all of the Ti2–Ti2 pairs at 3.51 Å and in all at 4.74 Å. The spins form alternating (001) layers, 3.5 Å apart. Only some starts reach its moments, and DFT often gives such a metal moments that the real one lacks, so this one's may not be real.", "This is the lowest state found from nine collinear starts. The list's distances and energies, per magnetic atom, are from rougher runs with fewer k-points, on the structure relaxed from parallel spins. With the two compared states relaxed and with the full k-points, this state lies 4.0 meV per magnetic atom below the state without moments. The atoms that count as magnetic here are half of the Ti."]}}